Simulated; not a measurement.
{"material": "5 layers of MoS₂, stacked as AbA BcB CaC BcB CbC", "series": ["5 layers of MoS₂: the stacking changes"], "method": "Plane-wave PAW DFT in VASP, with static nuclei and a dipole correction, for a free-standing stack. It's relaxed in r²SCAN+rVV10 at 380 eV and 12×12 k-points, and again in each of rev-vdW-DF2, optB86b-vdW and LDA, on that method's own lattice. The lattice is the lone layer's. HSE06-D3(BJ) gives single points on the r²SCAN+rVV10 structures, at 350 eV and 6×6 k-points. Levels are generalised Kohn–Sham ones, on the mesh and the lines of symmetry, or for HSE06 on its mesh and at the main method's edges and valleys. Spin–orbit coupling is left out unless it's named, and starts with spin were tried in r²SCAN+rVV10. Each layer's type of structure is assumed, and it may never have been made in that form. The stacking is chosen, and keeps its threefold symmetry. It needn't be the lowest. The FFT grids are set by hand, so that compared runs share them, and VASP warns wherever one is under its accurate size.", "definitions": "A stacking's letters are its planes' sites from the bottom, with capitals for the anions and a space between layers. Two layers are parallel if the sites run the same way from the first plane of each to its second. The binding energy is against the layers alone on the same lattice, per area of one interface, and a spacing is between the facing planes of atoms. The potential's step is the electrostatic potential in the vacuum above less that below, and so is positive where the dipole points up. An electron's vacuum level is that much higher below than above. The polarisation is the dipole per area, which is ε₀ times the step. The moved electrons are those that cross the middle of a gap as the layers are put together.", "known_errors": ["Against measurements, r²SCAN+rVV10's mean absolute error, as a share of their mean, is 16% for the steps of BN's and four dichalcogenides' parallel stacks of 2 to 6 layers (chiefly Wang et al., arXiv:2108.07659, and Cao et al., arXiv:2407.20303; 14 values, mostly too low; 18% in changes between like cases, with 13 of 16 the right way; mark met); 0.3% for hexagonal layers' lattice constants, against their bulk crystals' (11 values, mostly too high; 2.2% in changes between like cases, with 53 of 53 the right way; mark met); 1.6% for the distances between layers' middles, against their bulk crystals' (13 values, mostly too high; 3.4% in changes between like cases, with 67 of 67 the right way; mark met). The marks are our own, and were set beforehand.", "r²SCAN+rVV10's steps are 10% off measured ones in bilayers and 20% in thicker stacks, for BN and dichalcogenides. It puts MoS₂'s above those of WS₂, MoSe₂ and WSe₂, where the one study of all four puts it lowest.", "The LDA has no long-range dispersion. Its binding energies in an early sample of bilayers differ from r²SCAN+rVV10's by 34% (144 cases, mostly below, and 50% at worst).", "Band edges and gaps weren't checked against measurements. These methods' gaps, HSE06's included, are usually under a free layer's quasiparticle gap."], "layers": [{"layer": "MoS₂", "structure": "trigonal prismatic (H)", "r²SCAN+rVV10": {"own_lattice_constant_A": 3.171, "strain_percent": 0.0, "size_of_its_own_step_V": 0.0}}], "each_layer_against_the_one_below": ["parallel", "parallel", "parallel", "antiparallel"], "lattice_constant_A": {"r²SCAN+rVV10": 3.171, "rev-vdW-DF2": 3.163, "optB86b-vdW": 3.161, "LDA": 3.12}, "binding_energy_meV_per_A2": {"r²SCAN+rVV10": 22.19, "LDA": 12.66}, "spacings_from_the_bottom_A": {"r²SCAN+rVV10": [3.1, 3.091, 3.091, 3.119], "rev-vdW-DF2": [3.017, 3.016, 3.017, 3.042], "optB86b-vdW": [3.035, 3.034, 3.035, 3.06], "LDA": [2.893, 2.896, 2.898, 2.926]}, "potential's_step_mV": {"r²SCAN+rVV10": -55.6, "rev-vdW-DF2": -63.2, "optB86b-vdW": -59.7, "LDA": -84.0, "HSE06-D3(BJ)": -50.9}, "methods_agree_on_its_sign": "yes", "polarisation_pC_per_m": {"r²SCAN+rVV10": -0.492, "rev-vdW-DF2": -0.56, "optB86b-vdW": -0.529, "LDA": -0.744, "HSE06-D3(BJ)": -0.451}, "rise_of_the_mean_potential_at_the_atoms_from_each_layer_to_the_next_mV": {"r²SCAN+rVV10": [-47.1, -55.1, 53.9, -7.6], "rev-vdW-DF2": [-52.9, -61.3, 59.8, -9.0], "rev-vdW-DF2 with spin–orbit coupling": [-52.8, -61.3, 59.7, -9.0], "optB86b-vdW": [-50.4, -57.9, 56.3, -7.9], "LDA": [-68.4, -80.7, 78.1, -13.6], "HSE06": [-43.4, -50.6, 49.6, -6.7]}, "electrons_moved_up_across_each_gap_1e12_per_cm2": {"r²SCAN+rVV10": [1.69, 1.79, -1.78, 0.1]}, "gap_eV": {"r²SCAN+rVV10": 1.056, "rev-vdW-DF2": 0.936, "rev-vdW-DF2 with spin–orbit coupling": 0.912, "optB86b-vdW": 0.969, "LDA": 0.796, "HSE06": 1.469}, "valence_and_conduction_edges_against_the_vacuum_above_eV": {"r²SCAN+rVV10": [-5.494, -4.438], "rev-vdW-DF2": [-5.502, -4.567], "rev-vdW-DF2 with spin–orbit coupling": [-5.499, -4.587], "optB86b-vdW": [-5.477, -4.508], "LDA": [-5.383, -4.587], "HSE06": [-5.734, -4.265]}, "their_places": {"r²SCAN+rVV10": ["Γ, with 4%, 24%, 44%, 24% and 4% on the layers from the bottom", "K, with 100%, 0%, 0%, 0% and 0% on the layers from the bottom"], "rev-vdW-DF2 with spin–orbit coupling": ["Γ, with 4%, 25%, 45%, 23% and 4% on the layers from the bottom", "0.53 of the way from Γ to K, with 17%, 26%, 22%, 26% and 10% on the layers from the bottom"], "HSE06": ["Γ, with 4%, 25%, 43%, 24% and 4% on the layers from the bottom", "K, with 100%, 0%, 0%, 0% and 0% on the layers from the bottom"]}, "r²SCAN+rVV10_structure": {"cell_A": [[2.7463, -1.5856, 0.0], [2.7463, 1.5856, 0.0], [0.0, 0.0, 43.0]], "fractional_positions": {"S": "0.0000 0.0000 0.1747; 0.0000 0.0000 0.2472; 0.3333 0.3333 0.3193; 0.3333 0.3333 0.3918; 0.6667 0.6667 0.4637; 0.6667 0.6667 0.5361; 0.3333 0.3333 0.6080; 0.3333 0.3333 0.6805; 0.6667 0.6667 0.7531; 0.6667 0.6667 0.8256", "Mo": "0.3333 0.3333 0.2110; 0.6667 0.6667 0.3555; 0.0000 0.0000 0.4999; 0.6667 0.6667 0.6443; 0.3333 0.3333 0.7893"}}, "run_times": ["r²SCAN+rVV10 relaxation in VASP, 3 runs (3 atoms): 91 to 119 s each on 8 vCPUs (AMD EPYC).", "r²SCAN+rVV10 relaxation in VASP (15 atoms): 1,016 s on 16 vCPUs (Intel Xeon).", "r²SCAN+rVV10 single point and bands in VASP (15 atoms): 419 s on 32 vCPUs (Intel Xeon).", "rev-vdW-DF2 relaxation in VASP, 3 runs (3 to 15 atoms): 71 to 468 s each on 8 vCPUs (AMD EPYC).", "rev-vdW-DF2 single point and bands in VASP (15 atoms): 256 s on 16 vCPUs (AMD EPYC).", "rev-vdW-DF2 single point and bands with spin–orbit coupling in VASP (15 atoms): 1,101 s on 32 vCPUs (AMD EPYC).", "optB86b-vdW relaxation in VASP, 3 runs (3 to 15 atoms): 59 to 518 s each on 8 vCPUs (AMD EPYC).", "optB86b-vdW single point and bands in VASP (15 atoms): 172 s on 16 vCPUs (Intel Xeon).", "LDA relaxation in VASP, 3 runs (3 to 15 atoms): 29 to 706 s each on 8 vCPUs (AMD EPYC).", "LDA single point and bands in VASP (15 atoms): 136 s on 16 vCPUs (Intel Xeon).", "r²SCAN+rVV10 single points with spin in VASP (15 atoms): 1,613 s on 16 vCPUs (AMD EPYC).", "r²SCAN+rVV10 single points of the layers, together and alone, in VASP (15 atoms): 531 s on 16 vCPUs (AMD EPYC).", "HSE06-D3(BJ) single point in VASP (15 atoms): 954 s on 32 vCPUs (AMD EPYC)."]}